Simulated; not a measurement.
{"formula": "V5Mo2Cr", "space_group": "Pbam", "property": "altermagnetism and spin splitting", "method": {"name": "r²SCAN", "program": "dft", "known_error": "Its classing of a given order agreed with a second analysis for all 137 antiferromagnets in our tests, so it is as sure as the calculated order and structure."}, "notes": ["The remaining notes are on the crystal's structure and ground state.", "r²SCAN puts the magnetic metals Cr, Fe and Co too low in energy beside many of their compounds, so one that has been made can seem unstable, most of all where that element is among its competing phases."], "caution": "The crystal's structure or ground state is in some doubt; see the notes after the results.", "values": {"is_altermagnet": false, "largest_spin_moment_within_a_sphere_μB": 1.04}, "structure": {"cell": {"a": 5.032, "b": 10.001, "c": 4.366}, "sites": [["V", "2a", 0, 0, 0], ["V", "4g", 0.14, 0.2539, 0], ["V", "4h", 0.1646, 0.6122, 0.5], ["Mo", "4h", 0.1689, 0.8702, 0.5], ["Cr", "2c", 0, 0.5, 0]], "relaxed_in": "r²SCAN", "starting_structure": "a calculated one from the Alexandria database"}, "ground_state": {"method": "r²SCAN", "program": "dft", "energy_above_hull_meV_per_atom": 97, "magnetic_order": "antiferromagnetic", "kind_of_order_is_decided_in_this_method": false}, "notes_on_the_results": {"notes": ["In the calculated order, spins are opposed in all of the Cr–V1 pairs at 2.52 Å and in all of the V2–V2 pairs at 2.52 Å. An element's sites are numbered as they come in the structure. The real crystal's pattern can be another.", "It isn't an altermagnet, since a translation takes one spin's atoms to the other's, which makes the two spins' bands the same at every k-point. None of the orders that were searched is one.", "The remaining notes are on the crystal's structure and ground state.", "The magnetic order is undecided, since the lowest states are too close to rank with confidence. Only some starts reach its moments, and DFT often gives such a metal moments that the real one lacks, so this one's may not be real."]}}